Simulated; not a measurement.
{"formula": "Na2Se3", "space_group": "Pnma", "property": "refractive index and optical absorption", "method": {"name": "r²SCAN by independent particles, moved to HSE06's gap, without excitons, local fields, phonons or spin–orbit coupling", "program": "dft", "known_error": "In our tests on 54 crystals with direct gaps over 1.2 eV, it missed the refractive index measured below the gap by 3% on average, while Abbe numbers were about a quarter too high, and absorption near the edge was often only half the measured."}, "notes": ["Local fields, which are strong in a molecule or a molecular ion, would lower the index most along its bonds, and can halve the birefringence.", "The onsets share the error of HSE06's gap. In our tests on 150 semiconductors to which it gave 1 to 4 eV, HSE06 missed the measured gap by 0.3 eV on average, and was up to about 1 eV too narrow in ionic ones."], "caution": "Some of these results are doubtful; see the notes after them.", "structure": {"cell": {"a": 14.012, "b": 8.409, "c": 4.204}, "sites": [["Na", "8d", 0.1216, 0.0265, 0.2003], ["Se", "4c", 0.0204, 0.25, 0.647], ["Se", "4c", 0.2455, 0.25, 0.843], ["Se", "4c", 0.3813, 0.25, 0.197]], "relaxed_in": "r²SCAN", "starting_structure": "a guess, made by putting other elements into another crystal's structure, and relaxing or resizing it with learned potentials"}, "values": {"refractive_index_at_long_wavelengths": 2.56, "electronic_permittivity": 6.58, "refractive_index_at_589_nm": 2.98, "refractive_index_at_589_nm_by_polarisation": {"along a": 3.67, "along b": 1.94, "along c": 3.07}, "birefringence_at_long_wavelengths": 1.116, "birefringence_at_589_nm": 1.739, "abbe_number": null, "onset_of_direct_absorption_at_1_per_μm_eV": 2.53, "onset_above_band_gap_eV": 1.14, "onset_of_direct_absorption_at_10_per_μm_eV": 2.61, "direct_absorption_at_589_nm_per_μm": 0.4, "efficiency_of_an_ideal_solar_cell_0.5_μm_thick_by_direct_absorption_percent": 10.9}, "ground_state": {"method": "r²SCAN", "program": "dft", "energy_above_hull_meV_per_atom": 0, "magnetic_order": "none"}, "notes_on_the_results": {"notes": ["Every transition is moved up by 0.65 eV, which makes the least direct gap 1.62 eV, as in HSE06. The band gap in HSE06 is 1.40 eV, and without phonons nothing is absorbed between the two.", "The transition across r²SCAN's least direct gap, at Γ, is forbidden or nearly so: its Kane energy 2|p|²/m is under 0.01 eV. The first transition at that point whose mean Kane energy is 1 eV or more lies 1.53 eV higher.", "Direct absorption that is under 1 per μm, but can still matter in a thick piece, begins at the least direct gap of 1.62 eV.", "Some polarisation reaches 1 per μm at 1.82 eV, but from 2.07 to 2.52 eV none does, and only at 2.55 eV do they all. By axis, it is first reached at 2.52 eV along a, 1.82 eV along b and 2.55 eV along c. In between, the strongest absorption falls back to 0.64 per μm, at 2.22 eV.", "Up to 9 eV, the mean ε₂, smoothed by 0.1 eV, has peaks of 11 at 3.4 eV, 5.0 at 4.9 eV, 4.7 at 5.4 eV and 6.2 at 7.6 eV.", "Light of 589 nm lies above the direct gap, so the index there is the real part of a complex one, which we haven't tested and which can change fast with the wavelength. The mean index rises by 0.9040 from 656 to 486 nm, for an Abbe number of 2.2, which doesn't count, since the crystal absorbs at or near those wavelengths.", "Sunlight (AM1.5G) offers 33.1 mA/cm² above the band gap of 1.40 eV, of which a film 500 nm thick on a mirror, with no reflection at its front, absorbs 11.1 by direct transitions. With only the radiative loss of a perfect absorber with that gap, a film's efficiency would be 10.9%.", "A weaker band lies below the main absorption, and the onset at 1 per μm may be either's.", "The remaining notes are on the crystal's structure and ground state.", "Learned potentials relaxed some other structures of this formula and put them higher, and DFT didn't calculate them, so one may still be lower.", "At its size, the gap in r²SCAN is typically 20 to 40% too narrow, by our tests, and can be under half the real one."]}, "run_times": {"this_property": ["HSE06 single point with band energies (20 atoms, 32 k-points, bands at 4 k-points): 44 s on 32 vCPUs (Intel Xeon).", "r²SCAN single point with independent-particle optics (20 atoms, 72 k-points, 223 bands, k·p interpolation between the k-points): 3.9 min on 4 vCPUs (Intel Xeon).", "r²SCAN single point with independent-particle optics (20 atoms, 72 k-points, 1 k-point for the optics, 30 empty bands): 62 s on 4 vCPUs (Intel Xeon).", "Together these used 43 vCPU-minutes."]}}